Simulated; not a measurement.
{"formula": "Ag2BeSiTe4", "space_group": "I-4", "property": "surface energy and band edges", "of": {"face": "(1 1 0)", "terminations": ["Te, with AgSi at 0.19 Å beneath it as cut", "Te, with AgBe at 0.15 Å beneath it as cut"]}, "method": {"name": "r²SCAN+rVV10 on a slab, with HSE06 for the band edges that are marked so", "program": "dft", "known_error": "We haven't tested such a face's values against measurement."}, "notes": ["The surface stress is rough: in our test on one face of a metal, it went from 0.8 to 1.9 N/m with the mesh and the thickness.", "The cut breaks 4.0 Ag–Te (2.76 to 2.78 Å), 2.0 Be–Te (2.44 Å) and 2.0 Si–Te (2.54 Å) bonds per nm², for the two new faces together.", "The slab's two sides differ, so its energy and stress are their means, and any pair of numbers is in the order of the terminations.", "The slab is bare and stoichiometric. A learned potential (PET-OMat) chose its cut and starting positions, from which r²SCAN+rVV10 relaxed it, with its middle held. A reconstruction may have been missed.", "The remaining notes are on the crystal's structure and ground state.", "r²SCAN+rVV10 puts Cu's and Ag's filled d levels too high, so such a compound's gap is typically 0.6 to 1.1 eV too narrow, and can close.", "With spin–orbit coupling a gap in r²SCAN+rVV10 is usually too narrow, so it needn't be nearer the real one than the gap without."], "caution": "Some of these results are doubtful; see the notes after them.", "structure": {"cell": {"a": 6.231, "c": 11.378}, "sites": [["Ag", "2a", 0, 0, 0], ["Ag", "2c", 0, 0.5, 0.25], ["Be", "2b", 0, 0, 0.5], ["Si", "2d", 0, 0.5, 0.75], ["Te", "8g", 0.2119, 0.2455, 0.6205]], "relaxed_in": "r²SCAN+rVV10", "starting_structure": "a calculated one from the Alexandria database", "slab": {"atoms": 40, "thickness_A": 22.0, "surface_cell": {"a": 7.2, "b": 7.2, "gamma": 104.5}}}, "values": {"mean_surface_energy_J_per_m2": 0.52, "ionisation_energy_eV": null, "electron_affinity_eV": null, "mean_tensile_surface_stress_averaged_over_directions_N_per_m": 0.9, "outer_atoms_move_out_from_slab_middle_A": [{"Te": 0.48}, {"Te": 0.43}]}, "ground_state": {"method": "r²SCAN+rVV10", "program": "dft", "energy_above_hull_meV_per_atom": 4, "magnetic_order": "none"}, "notes_on_the_results": {"notes": ["Once relaxed, the slab seems to have an electric field inside, which tilts its levels from one face to the other. So its levels are unreliable, and aren't given as values.", "Relaxing forms new Ag–Si bonds of 2.65 Å.", "It moves Si atoms by up to 1.1 Å, so the values are of a face that has rearranged, and may no longer end as it was cut.", "The slab has no gap, because its faces have states of their own or charge passes between them. Moments or a larger reconstruction could open a gap and lower the energy.", "The values leave out spin–orbit coupling, which takes the crystal's gap from 1.25 to 1.09 eV, and can move both band edges.", "Another cut of this face gives 0.56 J/m²."]}, "run_times": {"this_property": ["The learned potential PET-OMat, first guess at the structure, which DFT may not use (8 atoms): 11 s on 4 vCPUs (AMD EPYC).", "The learned potential PET-OMat, screening and relaxations of candidate slabs, 4 runs (at most 128 atoms): from 78 s (1 face) to 6.8 min (14 faces) on 16 vCPUs (AMD EPYC), summing to 11 min.", "r²SCAN+rVV10 single point, 33 runs: from 11 s (16 atoms, 30 k-points) to 6.6 min (64 atoms, 45 k-points, cell with vacuum) on 16 vCPUs (AMD EPYC), summing to 46 min.", "r²SCAN+rVV10 single point, 5 runs: from 11 s (8 atoms, 54 k-points) to 28 s (8 atoms, 165 k-points) on 4 vCPUs (AMD EPYC), summing to 93 s.", "r²SCAN+rVV10 relaxation in a fixed cell, 9 runs (cell with vacuum): from 41 s (32 atoms, 6 k-points, 7 steps) to 2.9 min (40 atoms, 36 k-points, 7 steps) on 16 vCPUs (AMD EPYC), summing to 14 min.", "HSE06 single point with band energies (8 atoms, 75 k-points, bands at 4 k-points): 41 s on 16 vCPUs (AMD EPYC).", "r²SCAN+rVV10 single point with band energies, 2 runs (8 atoms, bands at 1 k-point): 8 s (75 k-points) and 9 s (32 k-points) on 4 vCPUs (AMD EPYC).", "r²SCAN+rVV10 single point with band energies, 3 runs (cell with vacuum): from 1.9 min (48 atoms, 15 k-points, bands at 17 k-points) to 3.6 min (80 atoms, 6 k-points, bands at 14 k-points) on 16 vCPUs (AMD EPYC), summing to 8.0 min.", "HSE06 single point, 3 runs (cell with vacuum): from 10 min (24 atoms, 9 k-points) to 18 min (32 atoms, 6 k-points) on 16 vCPUs (AMD EPYC), summing to 42 min.", "HSE06 single point (48 atoms, 4 k-points, cell with vacuum): 28 min on 32 vCPUs (AMD EPYC).", "Together these used 48 vCPU-hours.", "These runs were for 7 cuts of its faces together."]}}